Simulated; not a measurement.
{"formula": "C14H12N2O3S", "space_group": "P-1", "property": "band gap", "method": {"name": "HSE06, without phonons or spin–orbit coupling, but for the values that name the coupling", "program": "dft", "known_error": ""}, "notes": ["HSE06's band edges were sought on its k-mesh, at points where the ground state's bands lie at or near their edges, and where its own levels pointed to a narrower gap. So a place that symmetry doesn't fix is usually taken from those bands, and is only rough.", "Coordinates of k are in the reciprocal axes of the conventional cell."], "values": {"band_gap_eV": 3.28, "gap_type": "indirect", "valence_top_at": "zone-boundary point k = (0.5, 0.5, 0.5)", "conduction_bottom_at": "zone-boundary point k = (0.5, 0, 0)", "least_direct_gap_eV": 3.34, "least_direct_gap_at": "near k = (0.5, 0, 0.17)", "band_gap_with_spin_orbit_eV": 3.28}, "structure": {"cell": {"a": 4.864, "b": 11.148, "c": 11.802, "alpha": 75.4, "beta": 80.01, "gamma": 80.44}, "sites": [["C", "2i", 0.0118, 0.4627, 0.3108], ["C", "2i", 0.0132, 0.5836, 0.1107], ["C", "2i", 0.0496, 0.8996, 0.7235], ["C", "2i", 0.0566, 0.8499, 0.8439], ["C", "2i", 0.1327, 0.4828, 0.1922], ["C", "2i", 0.2007, 0.0007, 0.6706], ["C", "2i", 0.2193, 0.3369, 0.8543], ["C", "2i", 0.2095, 0.8973, 0.9089], ["C", "2i", 0.2176, 0.458, 0.6521], ["C", "2i", 0.3324, 0.3586, 0.7352], ["C", "2i", 0.3542, 0.0458, 0.7379], ["C", "2i", 0.3646, 0.9962, 0.8574], ["C", "2i", 0.3836, 0.1546, 0.55], ["C", "2i", 0.3867, 0.3985, 0.155], ["H", "2i", 0.0635, 0.2268, 0.1137], ["H", "2i", 0.0955, 0.3832, 0.3749], ["H", "2i", 0.1059, 0.1012, 0.419], ["H", "2i", 0.1038, 0.5995, 0.0183], ["H", "2i", 0.2045, 0.856, 1.0028], ["H", "2i", 0.3125, 0.2594, 0.9177], ["H", "2i", 0.3063, 0.474, 0.5598], ["H", "2i", 0.3833, 0.3032, 0.2079], ["H", "2i", 0.4036, 0.3976, 0.0617], ["H", "2i", 0.4496, 0.2245, 0.4727], ["H", "2i", 0.4219, 0.5693, 0.8328], ["H", "2i", 0.4877, 0.0316, 0.9066], ["O", "2i", 0.098, 0.1492, 0.3356], ["O", "2i", 0.2275, 0.8021, 0.2152], ["O", "2i", 0.2419, 0.6805, 0.4243], ["N", "2i", 0.2231, 0.0705, 0.555], ["N", "2i", 0.4757, 0.1444, 0.6568], ["S", "2i", 0.3789, 0.7417, 0.3121]], "relaxed_in": "r²SCAN+rVV10", "starting_structure": "a measured one from the Crystallography Open Database"}, "ground_state": {"method": "r²SCAN+rVV10", "program": "dft", "energy_above_hull_meV_per_atom": 237, "band_gap_eV": 2.53, "magnetic_order": "none"}, "notes_on_the_results": {"notes": ["Spin–orbit coupling doesn't change the gap in r²SCAN on this structure, and so is taken not to change HSE06's."]}, "run_times": {"this_property": ["HSE06 single point with band energies (64 atoms, 20 k-points, bands at 7 k-points): 81 s on 32 vCPUs (Intel Xeon).", "r²SCAN single point, 2 runs (64 atoms): 11 s (16 k-points) and 24 s (72 k-points) on 16 vCPUs (Intel Xeon).", "r²SCAN single point with band energies, 2 runs (64 atoms, 16 k-points): 24 s (bands at 39 k-points) and 28 s (bands at 76 k-points) on 16 vCPUs (Intel Xeon).", "r²SCAN+SOC single point with band energies (64 atoms, 16 k-points, with a search for the band edges over many further k-points): 41 s on 16 vCPUs (Intel Xeon).", "Together these used 77 vCPU-minutes.", "Of these, the runs added for a study of the band edges with spin–orbit coupling (methods run: r²SCAN, r²SCAN+SOC) used 34 vCPU-minutes.", "A calculation may also rest on runs that weren't added for it."]}}